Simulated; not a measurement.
{"formula": "Ca2SiS4", "space_group": "Pnma", "property": "point defect", "of": {"defect": "interstitial S"}, "method": {"name": "HSE06 supercell at one k-point, with the atoms held where r²SCAN left them after a search in PBEsol, and corrected for its size", "program": "VASP 6.6.1, with our DFT code for the band gap and the permittivities, and pydefect 0.10.1 for the correction"}, "notes": ["Charges from +2 to −2 were calculated, in a supercell of 56 atoms whose images lie 10.3 Å apart. There, at one mean-value k-point, away from Γ, VASP relaxed 16 defect structures with PBEsol, and then, with r²SCAN, the best at each charge that the defect held. A relaxation stops, often at its first step in the second functional, once it is predicted to gain under 4 meV more in the first or 8 meV in the second, and that gain is counted. One that runs out of steps may have up to 50 meV left. The size correction (after Kumagai and Oba) uses a static permittivity of 7.5 to 8.0 by axis.", "Only its likeliest places were calculated, so a lower one may have been missed. Only the nearest neighbours are listed, so longer bonds may be left out.", "The remaining notes are on the crystal's structure and ground state.", "The gap in r²SCAN is typically 20 to 30% too narrow, by our tests."], "caution": "Some of these results are doubtful; see the notes after them.", "values": {"host_band_gap_eV": 4.25, "stable_charges": [2, 0, -2], "further_charges_may_be_stable": true, "transition_levels": [{"charges": "+2/0", "above_valence_band_eV": 0.74, "below_conduction_band_eV": 3.51}, {"charges": "0/-2", "above_valence_band_eV": 2.67, "below_conduction_band_eV": 1.58}]}, "structure": {"cell": {"a": 13.585, "b": 8.19, "c": 6.218}, "sites": [["Ca", "4a", 0, 0, 0], ["Ca", "4c", 0.227, 0.25, 0.4828], ["Si", "4c", 0.4067, 0.25, 0.9055], ["S", "4c", 0.0532, 0.25, 0.7223], ["S", "4c", 0.4074, 0.25, 0.2455], ["S", "8d", 0.167, 0.5438, 0.2688]], "relaxed_in": "r²SCAN", "starting_structure": "a calculated one from the Materials Project"}, "ground_state": {"method": "r²SCAN", "program": "our DFT code", "energy_above_hull_meV_per_atom": 0, "magnetic_order": "none"}, "notes_on_the_results": {"notes": ["VASP then ran HSE06 on five of the defect's structures and on the perfect cell, with the atoms held. Those are the states that were stable in r²SCAN or might become so, and the hybrid hasn't tested any other charge. The valence-band top is the perfect cell's highest level, moved by r²SCAN's step from its k-point to the true top, and the gap of 4.3 eV is HSE06's by our DFT code.", "As the Fermi level rises through the gap, the defect's charge goes from +2 to 0, then −2. (+2/0) lies 0.74 eV above the valence-band top and 3.51 eV below the conduction-band bottom. It takes more than one electron at once, but there the charge +1 lies 0.03 eV higher, so near that a negative U isn't shown. (0/−2) lies 2.67 eV above the valence-band top and 1.58 eV below the conduction-band bottom. It takes more than one electron at once (negative U), and there the charge −1 lies 0.39 eV higher.", "Counting from the valence-band top, the study from r²SCAN's energies, in the same gap, has (+2/+1) at 0.57 eV; (+1/0) at 0.83 eV; (0/−2) at 2.60 eV.", "At a charge of −2, it has 4 Ca at 2.67 to 2.88 Å and 3 S at 2.95 to 3.22 Å. At a charge of 0, it has 1 S at 2.07 Å, and one S atom has moved 0.7 Å away from it. At a charge of +2, it has 2 S at 2.09 Å, and 2 S atoms have moved 0.7 to 0.8 Å off their sites.", "HSE06 often makes so wide a gap too narrow, by a few tenths of an eV or, in the widest, by over 2 eV, so levels may lie further from one edge or both than is given, and one just inside the true gap may be missed.", "The remaining notes are on the crystal's structure and ground state.", "Learned potentials relaxed some other structures of this formula and put them higher, and DFT didn't calculate them, so one may still be lower."], "on_the_method": {"known_error": "This sort of defect wasn't checked systematically, but donors' levels deeper than 0.1 eV were 0.3 eV from measured ones on average, and anion vacancies' 0.5 eV."}}, "run_times": {"this_property": ["Our DFT code, r²SCAN single point (28 atoms, 18 k-points): 15 s on 4 vCPUs (Intel Xeon 6975P-C).", "Our DFT code, HSE06 single point with band energies (28 atoms, 8 k-points, bands at 1 k-point): 2.2 min on 16 vCPUs (AMD EPYC).", "Our DFT code, r²SCAN single point with band energies (28 atoms, 32 k-points, bands at 4 k-points): 11 s on 16 vCPUs (AMD EPYC).", "Our DFT code, r²SCAN DFPT Γ-point phonons, permittivity and Born charges with their ground state (28 atoms, 18 k-points, further k-points of its own for the field's response): 91 s on 16 vCPUs (AMD EPYC).", "pydefect, finite-size charge corrections, 19 runs: 2 to 3 s each on 4 vCPUs, summing to 41 s.", "Its runs, timed or not, include those on the perfect crystal, and the semilocal search for the defect's structures."]}}